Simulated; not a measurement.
{"formula": "C29H29NO8S2", "space_group": "P1", "property": "orbital make-up of the electronic states", "method": {"name": "r²SCAN+rVV10, with Löwdin's projections of the states", "program": "our DFT code", "known_error": "In our tests on 61 crystals, our DFT code and VASP agreed within 0.05 eV on a centre and 1 point on a share nine times in ten, but another choice of orbitals often changes a share by 10 to 60% of itself, and typically moves a centre by 0.1 eV, or by 0.3 for an early metal's d and 0.7 for a metal's p."}, "notes": ["Our DFT code projects the states on free atoms' orbitals, made orthogonal by Löwdin's method, and our own script averages over energy, so counts and shares are approximate.", "A shell's centre is the mean energy of the middle 80% of its filled states, over all its element's atoms, and its marks are the means around their 10% and 90% points. Its count includes its share of the bonds, so a formally empty shell has one too.", "Energies are from the valence-band top, and states are counted down to −12 eV. A shell may have gaps between its marks, so its centre is a mean and needn't be a level. Weight in a distant band can pull a mark far out, and the centre too.", "The shares of the highest filled and the lowest empty state are means over any states that are degenerate with them. Those within 0.3 eV can differ, since a flatter band nearby can outweigh that state.", "The rest of the states lies in shells that aren't named, such as most elements' outer s, or in no orbital, as between the atoms.", "The remaining notes are on the crystal's structure and ground state.", "In a crystal of molecules, the gap in r²SCAN+rVV10 was typically 35 to 45% narrower than by G₀W₀ in our tests."], "caution": "Some of these results are doubtful; see the notes after them.", "values": {"filled_shells": {"C 2p": {"electrons_per_atom": 2.8, "centre_eV": -4.39, "lower_mark_eV": -8.9, "upper_mark_eV": -0.8}, "H 1s": {"electrons_per_atom": 0.7, "centre_eV": -5.05, "lower_mark_eV": -9.6, "upper_mark_eV": -2.3}, "O 2p": {"electrons_per_atom": 4.6, "centre_eV": -3.57, "lower_mark_eV": -7.3, "upper_mark_eV": -1.1}, "N 2p": {"electrons_per_atom": 3.6, "centre_eV": -4.58, "lower_mark_eV": -10.2, "upper_mark_eV": -0.1}, "S 3p": {"electrons_per_atom": 1.5, "centre_eV": -7.05, "lower_mark_eV": -10.1, "upper_mark_eV": -3.7}}, "shares_within_0.3_eV_of_the_valence_band_top_percent": {"C 2p": 59, "O 2p": 21, "N 2p": 13, "H 1s": 3, "the rest": 3}, "shares_within_0.3_eV_of_the_conduction_band_bottom_percent": {"C 2p": 71, "O 2p": 13, "H 1s": 4, "S 3p": 4, "N 2p": 1, "the rest": 7}, "shares_of_the_highest_filled_state_percent": {"C 2p": 47, "N 2p": 28, "O 2p": 17, "H 1s": 5, "the rest": 3}, "shares_of_the_lowest_empty_state_percent": {"C 2p": 69, "O 2p": 15, "H 1s": 5, "S 3p": 3, "N 2p": 1, "the rest": 7}}, "structure": {"cell": {"a": 7.772, "b": 8.438, "c": 11.067, "alpha": 83.74, "beta": 78.53, "gamma": 71.53}, "sites": [["C", "1a", 0, 0, 0], ["C", "1a", 0.0012, 0.0932, 0.444], ["C", "1a", 0.0232, 0.5591, 0.5764], ["C", "1a", 0.0301, 0.6069, 0.691], ["C", "1a", 0.0832, 0.9672, 0.2352], ["C", "1a", 0.1067, 0.0911, 0.0268], ["C", "1a", 0.1276, 0.9501, 0.3631], ["C", "1a", 0.1396, 0.4046, 0.5353], ["C", "1a", 0.149, 0.073, 0.1445], ["C", "1a", 0.152, 0.5036, 0.7651], ["C", "1a", 0.1626, 0.5575, 0.8872], ["C", "1a", 0.2592, 0.2979, 0.6084], ["C", "1a", 0.2649, 0.3484, 0.7223], ["C", "1a", 0.3933, 0.8069, 0.6258], ["C", "1a", 0.4127, 0.8807, 0.7382], ["C", "1a", 0.5371, 0.7191, 0.1491], ["C", "1a", 0.5407, 0.4257, 0.1283], ["C", "1a", 0.534, 0.5566, 0.5202], ["C", "1a", 0.5851, 0.5687, 0.0746], ["C", "1a", 0.5873, 0.2828, 0.0629], ["C", "1a", 0.675, 0.5671, 0.9518], ["C", "1a", 0.6787, 0.2842, 0.9409], ["C", "1a", 0.6797, 0.2624, 0.4389], ["C", "1a", 0.6894, 0.4002, 0.5135], ["C", "1a", 0.7228, 0.4255, 0.8845], ["C", "1a", 0.7996, 0.092, 0.4667], ["C", "1a", 0.8044, 0.3645, 0.3867], ["C", "1a", 0.9353, 0.8919, 0.0867], ["C", "1a", 0.9761, 0.8776, 0.2048], ["H", "1a", 0.0442, 0.0793, 0.5343], ["H", "1a", 0.072, 0.5117, 0.962], ["H", "1a", 0.1191, 0.6933, 0.8895], ["H", "1a", 0.1135, 0.833, 0.4099], ["H", "1a", 0.1558, 0.1735, 0.956], ["H", "1a", 0.235, 0.141, 0.1663], ["H", "1a", 0.2695, 0.9482, 0.3589], ["H", "1a", 0.3022, 0.5082, 0.9076], ["H", "1a", 0.2573, 0.7916, 0.6324], ["H", "1a", 0.304, 0.999, 0.7548], ["H", "1a", 0.3524, 0.1801, 0.5741], ["H", "1a", 0.3629, 0.2676, 0.7772], ["H", "1a", 0.3992, 0.7978, 0.8201], ["H", "1a", 0.4169, 0.7242, 0.2203], ["H", "1a", 0.4222, 0.8808, 0.5412], ["H", "1a", 0.5125, 0.8342, 0.0912], ["H", "1a", 0.4671, 0.4278, 0.2223], ["H", "1a", 0.5457, 0.9035, 0.7258], ["H", "1a", 0.5537, 0.1721, 0.1053], ["H", "1a", 0.5528, 0.2775, 0.4066], ["H", "1a", 0.6498, 0.7126, 0.1972], ["H", "1a", 0.7059, 0.6789, 0.9085], ["H", "1a", 0.7586, 0.3637, 0.5922], ["H", "1a", 0.7776, 0.4554, 0.3107], ["H", "1a", 0.7923, 0.4249, 0.7894], ["H", "1a", 0.8541, 0.8213, 0.0622], ["H", "1a", 0.9276, 0.7927, 0.2736], ["H", "1a", 0.9326, 0.6438, 0.5187], ["H", "1a", 0.942, 0.7288, 0.7219], ["O", "1a", 0.0999, 0.5009, 0.3088], ["O", "1a", 0.3235, 0.2226, 0.3514], ["O", "1a", 0.4317, 0.604, 0.4451], ["O", "1a", 0.5287, 0.6425, 0.6162], ["O", "1a", 0.6471, 0.992, 0.9175], ["O", "1a", 0.7528, 0.9674, 0.4937], ["O", "1a", 0.7697, 0.1372, 0.7294], ["O", "1a", 0.9633, 0.0187, 0.8788], ["N", "1a", 0.9914, 0.2594, 0.384], ["S", "1a", 0.1499, 0.3497, 0.3844], ["S", "1a", 0.7515, 0.1015, 0.8601]], "relaxed_in": "r²SCAN+rVV10", "starting_structure": "a measured one from the Crystallography Open Database"}, "ground_state": {"method": "r²SCAN+rVV10", "program": "our DFT code", "energy_above_hull_meV_per_atom": 226, "magnetic_order": "none"}, "notes_on_the_results": {"notes": ["What a shell has below the lowest energy that is counted, as in the 2s bands of N, O and F, is left out, so its count can be short. That limit may run through a band here, so the marks and centres of N 2p and S 3p may depend on it.", "The remaining notes are on the crystal's structure and ground state.", "The crystal's relaxation moved far from the starting structure.", "Its volume ends 7% smaller than in the measured structure from which it began. The calculation leaves out thermal and zero-point expansion."]}, "run_times": {"this_property": ["Our DFT code, r²SCAN+rVV10 single point with density of states (69 atoms, 48 k-points, 280-point k-mesh for the density of states): 9.5 min on 16 vCPUs (Intel Xeon)."]}}